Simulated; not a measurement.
{"formula": "C20H22Br2I2N8O4S2", "space_group": "P-1", "property": "effective masses", "method": {"name": "r²SCAN+rVV10 without spin–orbit coupling or phonons, as the bare bands' conductivity masses, averaged over each edge's carriers at 300 K", "program": "The DFT code and BoltzTraP2 26.3.1"}, "notes": ["A carrier's mass is the harmonic mean over directions.", "The distance to the next band is the least at one k-point, among the states within 0.1 eV of the edge.", "A density-of-states mass gives the effective density of states at 300 K, and can lie under the conductivity mass where a band isn't parabolic.", "Spin–orbit coupling on its heavy atoms can change the masses markedly.", "Values are capped at 50 mₑ. A heavier mass is only rough, and the interpolation's noise can make it far too light.", "Coordinates of k are in the reciprocal axes of the conventional cell.", "The remaining notes are on the crystal's structure and ground state.", "In a crystal of molecules, the gap in r²SCAN+rVV10 was typically 35 to 45% narrower than by G₀W₀ in our tests.", "With spin–orbit coupling a gap in r²SCAN+rVV10 is usually too narrow, so it needn't be nearer the real one than the gap without."], "structure": {"cell": {"a": 5.666, "b": 11.58, "c": 12.349, "alpha": 117.3, "beta": 92.01, "gamma": 104.48}, "sites": [["C", "2i", 0.0088, 0.2851, 0.019], ["C", "2i", 0.0133, 0.7466, 0.105], ["C", "2i", 0.173, 0.6965, 0.1443], ["C", "2i", 0.2299, 0.263, 0.3392], ["C", "2i", 0.2649, 0.5913, 0.9415], ["C", "2i", 0.2705, 0.593, 0.6163], ["C", "2i", 0.3023, 0.3575, 0.2979], ["C", "2i", 0.3433, 0.684, 0.5716], ["C", "2i", 0.4079, 0.2446, 0.4043], ["C", "2i", 0.448, 0.5724, 0.6804], ["H", "2i", 0.0881, 0.1917, 0.8322], ["H", "2i", 0.0369, 0.2054, 0.3219], ["H", "2i", 0.1295, 0.2458, 0.0543], ["H", "2i", 0.0783, 0.5359, 0.6006], ["H", "2i", 0.1471, 0.0978, 0.4265], ["H", "2i", 0.1646, 0.3789, 0.2525], ["H", "2i", 0.2071, 0.711, 0.237], ["H", "2i", 0.21, 0.6983, 0.5173], ["H", "2i", 0.3789, 0.2024, 0.548], ["H", "2i", 0.411, 0.5785, 0.0901], ["H", "2i", 0.4355, 0.0795, 0.4214], ["O", "2i", 0.1, 0.3692, 0.6664], ["O", "2i", 0.4679, 0.632, 0.309], ["N", "2i", 0.11, 0.6388, 0.9002], ["N", "2i", 0.2949, 0.6208, 0.063], ["N", "2i", 0.335, 0.1496, 0.4522], ["N", "2i", 0.3997, 0.5145, 0.8732], ["S", "2i", 0.3548, 0.4452, 0.7251], ["I", "2i", 0.4128, 0.0036, 0.8955], ["Br", "2i", 0.2705, 0.0226, 0.6487]], "relaxed_in": "r²SCAN+rVV10", "starting_structure": "a measured one from the Crystallography Open Database"}, "values": {"electron_mass_mₑ": 3.1, "electron_masses_by_direction_mₑ": {"at 4° from [101]": 1.1, "at 19° from a": 48, "normal to the ac plane": "over 50"}, "electron_density_of_states_mass_mₑ": 7.7, "effective_density_of_conduction_states_at_300_K_per_cm3": 5.3e+20, "conduction_bottom_at": "zone-boundary point k = (0, 0.5, −0.5)", "distance_to_the_next_conduction_band_eV": 0.09, "hole_mass_mₑ": 16, "hole_masses_by_direction_mₑ": {"at 2° from [101]": 6.2, "at 30° from [110]": "over 50", "at 13° from [1−1−1]": "over 50"}, "hole_density_of_states_mass_mₑ": 10, "effective_density_of_valence_states_at_300_K_per_cm3": 8.2e+20, "valence_top_at": "zone-boundary point k = (0.5, 0, 0)", "distance_to_the_next_valence_band_eV": 0.06}, "ground_state": {"method": "r²SCAN+rVV10", "program": "dft", "energy_above_hull_meV_per_atom": 239, "magnetic_order": "none"}, "notes_on_the_results": {"notes": ["Electrons, whose edge lies at the zone-boundary point k = (0, 0.5, −0.5): 1.06 mₑ at 4° from [101], 48.3 at 19° from a and 940 normal to the ac plane, with a harmonic mean of 3.11. Their density-of-states mass, with all bands and valleys, is 7.65 mₑ. At the edge's own wavevector, the next band lies 0.47 eV higher. Among the states within 0.1 eV of the edge, that vertical distance falls to about 0.09 eV.", "Holes, whose edge lies at the zone-boundary point k = (0.5, 0, 0): 6.15 mₑ at 2° from [101], 63 at 30° from [110] and 110 at 13° from [1−1−1], with a harmonic mean of 16.0. Their density-of-states mass, with all bands and valleys, is 10.2 mₑ. At the edge's own wavevector, the next band lies 0.11 eV lower. Among the states within 0.1 eV of the edge, that vertical distance falls to about 0.06 eV."], "on_the_method": {"known_error": "We have no test on crystals of molecules or on bands as narrow as its electrons' and holes', whose masses depend strongly on the functional, and whose real carriers often hop as small polarons."}}, "run_times": {"this_property": ["r²SCAN+rVV10 single point with band energies, 6 runs (60 atoms, 16 k-points): from 8 s (bands at 1 k-point) to 70 s (bands at 292 k-points) on 16 vCPUs, summing to 4.7 min.", "BoltzTraP2, band interpolation and Boltzmann transport (60 atoms, 5 bands, 575 irreducible k-points): 7 s on 4 vCPUs (Intel Xeon).", "Together these used 76 vCPU-minutes."]}}